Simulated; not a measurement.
{"formula": "BaAg2GeSe2S2", "space_group": "Fmm2", "property": "relaxed structure and formation energy", "method": {"name": "r²SCAN+rVV10", "program": "dft"}, "notes": ["A learned potential took the relaxation's first steps, and DFT finished it. No distortion of lower symmetry was looked for, except any that an order of spins or orbitals brings, so the crystal may be unstable against one.", "The hull is built from a list of measured and predicted phases of these elements, in the same method. Most of those were relaxed by a learned potential and then loosely by DFT, which in a few left the potential's cell as it was.", "In our tests the cohesive energies of 22 transition metals missed by 0.4 eV per atom on average, and a compound carries its elements' errors in proportion.", "The formation energy is relative to fcc Ag, bcc Ba, diamond Ge, trigonal Se and orthorhombic S₈.", "Our list of phases has no other structure of this formula, so none was compared.", "r²SCAN+rVV10 puts Cu's and Ag's filled d levels too high, so such a compound's gap is typically 0.6 to 1.1 eV too narrow, and can close."], "caution": "Some of these results are doubtful; see the notes after them.", "structure": {"cell": {"a": 9.748, "b": 9.984, "c": 8.125}, "sites": [["Ag", "8b", 0.25, 0.25, 0], ["Ba", "4a", 0, 0, 0.2325], ["Ge", "4a", 0, 0, 0.7245], ["Se", "8c", 0, 0.1941, 0.8888], ["S", "8d", 0.189, 0, 0.5727]], "relaxed_in": "r²SCAN+rVV10", "before_relaxation": {"source": "a calculated one from the Open Quantum Materials Database", "space_group": "Fmm2", "cell": {"a": 9.862, "b": 10.061, "c": 8.4}, "sites": [["Ag", "8b", 0.25, 0.25, 0], ["Ba", "4a", 0, 0, 0.243], ["Ge", "4a", 0, 0, 0.7308], ["Se", "8c", 0, 0.1928, 0.8981], ["S", "8d", 0.1883, 0, 0.5807]]}}, "values": {"formation_energy_eV_per_atom": -0.878, "energy_above_hull_meV_per_atom": 9, "cohesive_energy_eV_per_atom": 3.9, "band_gap_eV": 0.65, "gap_is_direct": false, "least_direct_gap_eV": 1.06, "density_g_per_cm3": 5.44, "volume_Å3_per_atom": 24.71, "magnetic_order": "none", "dimensions_of_bonding": 3, "is_polar": true, "nearest_neighbours_Å": {"Ge–S": 2.22, "Ge–Se": 2.35, "Ag–S": 2.63, "Ba–S": 3.3}, "neighbours": {"Ag": "2 S at 2.63 Å and 2 Se at 2.66 Å [AgS₂Se₂, with angles of 94, 95, 140 and 154°]", "Ba": "4 S (2 at 3.30 and 2 at 3.32 Å) and 4 Se (2 at 3.31 and 2 at 3.40 Å) [BaS₄Se₄ triangular dodecahedron]", "Ge": "2 S at 2.22 Å and 2 Se at 2.35 Å [GeS₂Se₂ tetrahedron]", "Se": "1 Ge at 2.35 Å, 2 Ag at 2.66 Å and 2 Ba at 3.31 and 3.40 Å", "S": "1 Ge at 2.22 Å, 2 Ag at 2.63 Å and 2 Ba at 3.30 and 3.32 Å"}, "shortest_distances_of_other_pairs_Å": {"Ag–Ge": 3.94, "Ag–Ba": 3.97, "Ba–Ge": 4.0}, "lowest_mixture_of_other_formulas": [{"formula": "BaAg2GeS4", "space_group": "I-42m", "share_of_atoms": 0.5, "formation_energy_eV_per_atom": -0.934, "structure_is_from": "the Materials Project"}, {"formula": "BaAg2GeSe4", "space_group": "I222", "share_of_atoms": 0.5, "formation_energy_eV_per_atom": -0.84, "structure_is_from": "the Materials Project"}], "energy_above_that_mixture_meV_per_atom": 9}, "notes_on_the_results": {"notes": ["With a gap as narrow as this crystal's, r²SCAN+rVV10 can put the wrong valley lowest, as it does in Ge.", "Through its 2 Se and 2 S, Ag shares edges with 4 Ba, and corners with 4 Ag (Ag–Se/S–Ag 133 to 143°) and 4 Ge. Through its 4 Se and 4 S, Ba shares edges with 8 Ag and 2 Ge, and corners with 8 Ba and 4 Ge. Through its 2 Se and 2 S, Ge shares edges with 2 Ba, and corners with 8 Ag and 4 Ba.", "No moments survive from a start with parallel spins.", "The band gap is indirect, from the zone-boundary point k = (0, 0, 1) to Γ. The least direct gap lies at the zone-boundary point k = (0, 0, 1). Here k is in the reciprocal axes of the conventional cell."], "on_the_method": {"known_error": "On compounds with a large volume per atom in our tests, it missed measured formation enthalpies by 0.06 eV per atom and volumes by 1.7% on average. Its competing phases and elements may have used any of our builds. Put on one zero, their energies agreed within 0.13 meV per atom in nine of ten, but about one magnetic run in fifty ended in another state."}}, "run_times": {"relaxation_and_ground_state": ["The learned potential PET-MAD, first guess at the structure, which DFT may not use (8 atoms): 11 s on 4 vCPUs (Intel Xeon).", "r²SCAN+rVV10 single point, 2 runs (8 atoms): 18 s (4×4×4 k-mesh, spin-polarised) and 20 s (6×6×6 k-mesh) on 4 vCPUs (Intel Xeon).", "r²SCAN+rVV10 relaxation (8 atoms, 105 k-points, 7 steps): 13 s on 16 vCPUs (Intel Xeon).", "r²SCAN+rVV10 single point with band energies (8 atoms, 5×5×5 k-mesh, bands at 130 k-points): 11 s on 16 vCPUs (AMD EPYC).", "r²SCAN+rVV10 single point with band energies (8 atoms, 5×5×5 k-mesh, bands at 23 k-points): 20 s on 4 vCPUs (Intel Xeon).", "Together these used 11 vCPU-minutes."]}}